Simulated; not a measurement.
{"formula": "Sr6ZrO8", "space_group": "Fm-3m", "property": "point defect", "of": {"defect": "Li on Sr's site"}, "method": {"name": "DD-RSH-CAM supercell at one k-point, with the atoms held where r²SCAN left them after a search in PBEsol, and corrected for its size", "program": "VASP 6.6.1, with our DFT code for the band gap and the permittivities, and pydefect 0.10.1 for the correction", "known_error": "Four deep acceptors' levels were 0.4 to 1.2 eV deeper than measured."}, "notes": ["Charges from +1 to −1 were calculated, in a supercell of 60 atoms whose images lie 10.1 Å apart. There, at one mean-value k-point, away from Γ, VASP relaxed eleven defect structures with PBEsol, and then, with r²SCAN, the best at each charge that the defect held. A relaxation stops, often at its first step in the second functional, once it is predicted to gain under 4 meV more in the first or 8 meV in the second, and that gain is counted. One that runs out of steps may have up to 50 meV left. The size correction (after Kumagai and Oba) uses a static permittivity of 13.7.", "VASP then ran DD-RSH-CAM on three of the defect's structures and on the perfect cell, with the atoms held. Those are the states that were stable in r²SCAN or might become so, and the hybrid hasn't tested any other charge. The valence-band top is the perfect cell's highest level, moved by r²SCAN's step from its k-point to the true top, and the gap of 6.9 eV is DD-RSH-CAM's by our DFT code. DD-RSH-CAM's share of exact exchange falls from 100% at short range to 30% at long range, which is the inverse of the crystal's electronic permittivity, and is half way between at 0.4 Å. Where a band edge is made of d levels whose shell isn't full, DD-RSH-CAM's gap can be far too wide: by 1 to 3 eV in the monoxides from MnO to NiO (Liu et al., 2020, J. Phys.: Condens. Matter 32, 015502). In our tests it is 0.7 eV too wide in TiO₂, whose shell is empty, and in LiCoO₂, whose cobalt has no moment, it is 6.5 eV where HSE06 gives 4.2.", "This Li has no valence electron left to give once the defect's charge is −1, so at +1 the further holes are on the host's atoms. Only the nearest neighbours are listed, so longer bonds may be left out.", "The remaining notes are on the crystal's structure and ground state.", "The gap in r²SCAN is typically 20 to 30% too narrow, by our tests."], "caution": "Some of these results are doubtful; see the notes after them.", "values": {"host_band_gap_eV": 6.92, "stable_charges": [1, 0, -1], "transition_levels": [{"charges": "+1/0", "above_valence_band_eV": 2.17, "below_conduction_band_eV": 4.75}, {"charges": "0/-1", "above_valence_band_eV": 2.29, "below_conduction_band_eV": 4.63}]}, "structure": {"cell": {"a": 10.145}, "sites": [["Sr", "24d", 0, 0.25, 0.25], ["Zr", "4a", 0, 0, 0], ["O", "8c", 0.25, 0.25, 0.25], ["O", "24e", 0.211, 0, 0]], "relaxed_in": "r²SCAN", "starting_structure": "a calculated one from the Alexandria database"}, "ground_state": {"method": "r²SCAN", "program": "our DFT code", "energy_above_hull_meV_per_atom": 19, "magnetic_order": "none"}, "notes_on_the_results": {"notes": ["As the Fermi level rises through the gap, the defect's charge goes from +1 to 0, then −1. (+1/0) lies 2.17 eV above the valence-band top and 4.75 eV below the conduction-band bottom. (0/−1) lies 2.29 eV above the valence-band top and 4.63 eV below the conduction-band bottom.", "Counting from the valence-band top, the study from r²SCAN's energies, in HSE06's gap of 5.3 eV, has (+1/0) unsettled at 0.46 eV; (0/−1) at 1.17 eV. That puts (0/−1) 4.13 eV below HSE06's conduction-band bottom. That study's energy at a charge of 0 isn't plain r²SCAN's, whose self-interaction tends to spread a carrier. The trapped hole's energy is taken from its orbital, as calculated in the same structure without that carrier.", "At a charge of −1, it has 3 O at 2.00 to 2.23 Å, where Sr had 6 O at 2.54 to 2.57 Å (of which 3 O are now 3.04 to 3.35 Å away), and lies 0.7 Å off the site. At a charge of 0, with one unpaired electron and 79% of the atoms' spin on one O, it has 3 O at 1.98 to 2.17 Å, where Sr had 6 O at 2.54 to 2.57 Å (of which 3 O are now 3.10 to 3.47 Å away), and lies 0.8 Å off the site. At a charge of +1, it has 4 O at 1.96 to 2.37 Å, where Sr had 6 O at 2.54 to 2.57 Å (of which 2 O are now 3.14 to 3.47 Å away), and lies 0.8 Å off the site, and one O atom has moved 2.6 Å off its site, and two O have formed a bond of 1.50 Å.", "At a charge of +1, DD-RSH-CAM leaves a force of 1.4 eV/Å, net of any in the perfect cell, on an atom, so that state might gain up to some tenths of an eV by relaxing. With self-interaction taken out, the study in r²SCAN traps a hole 1.17 eV from the valence-band top, at a charge of 0. Methods can differ by half an eV or more on such a carrier, even on one structure.", "The charge 0 is stable by only 0.06 eV, which is within this method's error, so it may not be stable at all. In the study in r²SCAN, the last hole at a charge of +1 is bound hardly more deeply, if at all, than one that traps itself in the perfect crystal, which gains 0.62 eV with its self-interaction avoided. So it may belong or pass to the host, and that charge may not be stable."]}, "run_times": {"this_property": ["Our DFT code, r²SCAN DFPT permittivity and Born charges with their ground state (15 atoms, 4×4×4 k-mesh, further k-points of its own for the field's response): 13 s on 16 vCPUs (AMD EPYC).", "Our DFT code, RPA@r²SCAN dielectric matrix at one q-point with its ground state (15 atoms, 4 k-points, 1,089 empty bands, 150 eV screening cutoff): 20 s on 16 vCPUs (AMD EPYC).", "Our DFT code, DD-RSH-CAM single point (15 atoms, 3×3×3 k-mesh): 20 s on 16 vCPUs (AMD EPYC).", "Our DFT code, DD-RSH-CAM's screened stand-in single point with band energies (15 atoms, 3×3×3 k-mesh, bands at 1 k-point): 29 s on 16 vCPUs (AMD EPYC).", "Our DFT code, r²SCAN single point (15 atoms, 4×4×4 k-mesh): 7 s on 4 vCPUs (Intel Xeon 6975P-C).", "Our DFT code, HSE06 single point with band energies (15 atoms, 3×3×3 k-mesh, bands at 1 k-point): 19 s on 16 vCPUs (AMD EPYC).", "Our DFT code, r²SCAN single point with band energies (15 atoms, 4×4×4 k-mesh, bands at 4 k-points): 6 s on 4 vCPUs (Intel Xeon).", "Our DFT code, r²SCAN DFPT Γ-point phonons, permittivity and Born charges with their ground state (15 atoms, 4×4×4 k-mesh, further k-points of its own for the field's response): 73 s on 4 vCPUs (AMD EPYC 9R45).", "pydefect, finite-size charge corrections, 24 runs: 2 to 3 s each on 4 vCPUs, summing to 53 s.", "Its runs, timed or not, include those on the perfect crystal, and the semilocal search for the defect's structures."]}}